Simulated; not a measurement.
{"property": "core-level binding energies and their shifts (XPS)", "surface": "fluorinated MgO(111), with 13.1 bridging F per nm²", "species": "AlCl3 (aluminium trichloride), adsorbed whole. Its Al is bonded to 1 F of the surface.", "structure_from": "r²SCAN+rVV10 in our DFT code relaxed it, after a search with a learned potential. It's the lowest structure found in which the adsorbate stays whole, and its reactions, which may lead lower, weren't searched for. In that functional it lies at -0.62 eV from the clean slab and the free adsorbate.", "series": ["Core levels after adsorption of the methylaluminium chlorides on fluorinated MgO(111), with 13.1 bridging F per nm², changing the number of Cl", "Core levels after adsorption of compounds of Al on fluorinated MgO(111), with 13.1 bridging F per nm², changing the ligands", "Core levels after adsorption of AlCl3 on fluorinated crystalline oxides, changing the oxide"], "slab": "The slab was cut from the bulk crystal, with 3 layers of Mg, of which the lowest is held. Its outer plane is of F. Its back has the same ending, which is held too. Here its cell has 24 F, 36 Mg, 24 O, Al and 3 Cl in all, on 0.91 nm², which makes 1.09 of the added species per nm².", "definition": "A binding energy is the energy that takes one electron out of that atom's core shell, with the other electrons relaxed and the nuclei held, as in the main line of an X-ray photoelectron spectrum (XPS). It counts from the clean face's vacuum level, with the substrate's own lines held where they are on the clean face, as spectra are aligned in practice. A measured spectrum counts from the sample's Fermi level, and so lies several eV lower, so it's the distances between the lines here, the substrate's included, that compare with one. A shift is this line less the other, so that a positive one is a higher binding energy. Its initial-state part is the change in the depth of the shell's Kohn–Sham level without a hole, and its final-state part is the rest, which is negative where the hole is better screened. Satellites, multiplets and vibrations are left out.", "method": "Plane-wave PAW DFT in VASP 6.6.1, in r²SCAN, HSE06 and PBEsol, all on that one structure, with a cutoff of 450 eV, real-space projectors, Gaussian smearing of 0.05 eV, the Γ point, and the Coulomb kernel cut off across the vacuum. The PAW files are F, Mg_GW, O, Al_GW and Cl_GW. Each energy is the difference of two self-consistent total energies, with and without the hole (ΔSCF). The hole is spherical and has no spin, and the rest of the core is frozen. The runs have no spin. The electron leaves the slab. Our own classical correction turns the thin slab, with a hole in every cell, into a thick solid with one hole. It treats the hole as a charge in a layered dielectric (after Komsa and Pasquarello, Phys. Rev. Lett. 110, 095505, 2013), whose permittivity is the slab's own answer to a field in r²SCAN. With a hole the bands' fillings are held, with few or no empty bands, so VASP's warnings of too few bands and of their order are expected. The energy is minimised until a step gains under 3 meV, or for at most 16 steps (twice, if those still gain over 30), in PBEsol from the ground state's orbitals, and then in each other functional from the last one's. That aims at the state which grows out of the ground state, though where the hole pulls an empty level down, electrons can drift into it. Charges are Bader's, from critic2, and count the hole's own. They're only a rough guide to a shift, since a hole makes its atom's basin swell, and the border between two atoms of one element moves easily. So a species' gain of Bader electrons overstates what the hole draws from the slab, most of all where its atom is bonded to the surface. A bond here is a distance within about 0.4 Å of the sum of two covalent radii.", "scale": "The calculation gives only differences, so each functional is made to match one measured line of each element, which no shift depends on: Al 2p3/2 at 72.7 eV from the Fermi level in aluminium (as given by Preobrajenski et al., 2021), with HSE06 made to match r²SCAN on AlCl3 gas instead; Cl 2p3/2 at 207.39 eV in HCl gas (as given by Beach, 1985); F 1s at 694.31 eV in HF gas (as given by Beach, 1985); Mg 2p3/2 at 49.5 eV from the Fermi level in magnesium (as given by the X-Ray Data Booklet), with HSE06 made to match r²SCAN on MgCp2 gas instead; O 1s at 539.9 eV in H2O gas (as given by Ozaki et al., 2016). ", "known_errors": "Our lab check was on OH, water and small molecules on oxides, half of them on TiO₂. r²SCAN missed 14 measured shifts between two lines of one element in one sample by 0.30 eV on average, or 11% of their mean size (HSE06 by 0.31 eV and PBEsol by 0.29 eV), and by 1.1 at most, and had the right sign in 14 of the 14 of 0.2 eV or more. It missed 4 distances between lines of unlike elements by 0.34 eV on average, or 0.16% (HSE06 by 0.26 eV and PBEsol by 0.53 eV), and by 0.5 at most. That met our own marks. It had no case like this one, with such a species on this sort of substrate, so these values' errors may be larger. The scale of Al and Mg is set in a metallic crystal, and carries over to other materials less well. On such scales r²SCAN's binding energies of gases were off from measurements by -0.1 to +0.1 eV for Sn, -1.2 to -0.3 eV for Ti, -1.1 to -0.3 eV for Cr, +0.3 to +0.4 eV for Fe and +0.2 to +0.9 eV for Co (at most 0.3%), and no other element was tested. A distance between such a line and another element's has that error too, and shifts between like compounds should be surer. On the molecules by which we chose the PAW files, r²SCAN's shifts differed on average from those of all-electron PySCF, whose whole core relaxes, by 0.15 eV for Al (6%; 6 molecules; 0.09 eV in the final-state part alone), 0.09 eV for Cl (3%; 7 molecules; 0.03 eV in the final-state part alone), 0.03 eV for F (3%; 8 molecules; 0.01 eV in the final-state part alone), 0.29 eV for Mg (12%; 4 molecules; 0.07 eV in the final-state part alone) and 0.03 eV for O (2%; 8 molecules; 0.05 eV in the final-state part alone). In tests on a few insulators and semiconductors, a line moved by 0.03 eV on average and 0.16 at most with the holes twice as far apart, at the same coverage (21 holes, in PBEsol); by 0.03 eV on average and 0.10 at most with a thicker slab (9 holes, in PBEsol); by 0.01 eV on average and 0.08 at most with a finer k-mesh (15 holes, in PBEsol); by 0.03 eV on average and 0.13 at most with a cutoff of 600 eV and exact projectors (9 holes, in r²SCAN). Between our thin slabs of one compound, the distance of the substrate's own lines from each other varies by up to about 0.4 eV (0.7 in SrTiO₃). No shift of a surface species from a free molecule was checked against measurements, and such a one also has the error of the face's vacuum level. The lines are for this coverage, and include the field of the species in the other cells. In three PBEsol tests outside metals, a quarter of the coverage moved a line by 0.14 to 0.37 eV, or 14 to 27% of the species' change to the vacuum level. A line also depends on its structure: bonds 0.02 Å shorter moved one molecule's Hf 4f by 0.22 eV.", "substrate": {"about": "Its own lines are of a hole on one atom near the clean slab's middle, which is only 3 Å under its outermost atoms, moved by their initial-state shifts to the mean of that element's atoms there.", "binding_energy_eV": {"Mg 2p3/2": {"r²SCAN": 55.93, "HSE06": 56.08, "PBEsol": 55.66}, "O 1s": {"r²SCAN": 536.69, "HSE06": 536.66, "PBEsol": 536.72}}, "electronic_permittivity_in_the_slab's_middle_in_r²SCAN": 2.8, "change_of_the_vacuum_level_from_the_clean_face's_in_r²SCAN_eV": 1.16}, "lines": [{"line": "Al 2p3/2", "atom": "Al1", "which_is": "Al in AlCl3, bonded to 3 Cl, and to F of the surface", "atoms_like_it_with_itself": 1, "bond_lengths_ang": {"Cl": [2.09, 2.09, 2.09], "surface F": [2.03]}, "height_over_the_clean_face's_outermost_heavy_atom_ang": 2.3, "binding_energy_eV": {"r²SCAN": 80.81, "HSE06": 80.78, "PBEsol": 80.52}, "shifts": [{"from": "free AlCl3's Al bonded to 3 Cl", "eV": {"r²SCAN": -1.83, "HSE06": -1.86, "PBEsol": -1.89}, "initial-state_part_in_r²SCAN_eV": -1.11, "final-state_part_in_r²SCAN_eV": -0.72}], "in_r²SCAN": {"bader_charge_without_and_with_the_hole_e": [2.4, 2.61], "species'_gain_of_bader_electrons_with_the_hole": 0.1, "correction_for_the_hole's_images_already_included_eV": 3.36}}, {"line": "Cl 2p3/2", "atom": "Cl2", "which_is": "Cl in AlCl3, bonded to Al", "atoms_like_it_with_itself": 3, "bond_lengths_ang": {"Al": [2.09]}, "height_over_the_clean_face's_outermost_heavy_atom_ang": 2.7, "binding_energy_eV": {"r²SCAN": 204.4, "HSE06": 204.39, "PBEsol": 204.4}, "shifts": [{"from": "free AlCl3's Cl bonded to Al", "eV": {"r²SCAN": -2.04, "HSE06": -2.04, "PBEsol": -2.04}, "initial-state_part_in_r²SCAN_eV": -1.29, "final-state_part_in_r²SCAN_eV": -0.75}], "in_r²SCAN": {"bader_charge_without_and_with_the_hole_e": [-0.79, 0.04], "species'_gain_of_bader_electrons_with_the_hole": 0.06, "correction_for_the_hole's_images_already_included_eV": 3.38}}, {"line": "F 1s", "atom": "F3", "which_is": "surface F bonded to 3 Mg, and to Al of the species", "atoms_like_it_with_itself": 1, "bond_lengths_ang": {"Mg": [2.11, 2.11, 2.12], "species Al": [2.03]}, "height_over_the_clean_face's_outermost_heavy_atom_ang": 0.2, "binding_energy_eV": {"r²SCAN": 693.11, "HSE06": 692.98, "PBEsol": 692.88}, "in_r²SCAN": {"bader_charge_without_and_with_the_hole_e": [-0.91, -0.1], "correction_for_the_hole's_images_already_included_eV": 3.07}}], "agreement_of_the_functionals": {"shifts_whose_sign_they_agree_on": 2, "shifts_whose_sign_they_disagree_on": 0, "their_mean_span": "0.03 eV, or 2% of the shifts' mean size"}, "clean_face's_top_atoms'_binding_energies_in_r²SCAN_eV": ["F bonded to 3 Mg, 0.0 Å deep: 692.20"], "structure": {"about": "In Å, with z along the outward normal. The atoms with lines are numbered, and the rest of the species and the slab's nearest atoms follow.", "cell_ang": [[10.276, 0.0, 0.0], [-5.138, 8.899, 0.0], [0.0, 0.0, 20.0]], "atoms": ["Al1 0.00 0.00 0.00", "Cl2 1.02 1.78 0.39", "F3 0.00 0.00 -2.03", "Cl 1.03 -1.78 0.39", "Cl -2.05 0.00 0.39", "Mg -1.74 0.01 -3.22", "Mg 0.88 -1.51 -3.22", "Mg 0.88 1.52 -3.22", "O -0.84 -1.46 -4.41", "O -0.84 1.47 -4.41", "O 1.69 0.01 -4.41", "F -0.01 -2.97 -2.29", "F -2.57 -1.49 -2.29", "F 2.58 -1.47 -2.29", "F -2.57 1.50 -2.29", "F 2.58 1.48 -2.29", "F -0.01 2.98 -2.29"]}, "run_times": ["the ground state of a slab in VASP, in PBEsol and then r²SCAN and then HSE06, with its answer to a field (88 atoms): 570 s on 16 vCPUs (Intel Xeon).", "a core hole of a slab in VASP, in PBEsol and then r²SCAN and then HSE06, 3 runs (88 atoms): 240 to 375 s each on 16 vCPUs (AMD EPYC, Intel Xeon)."]}